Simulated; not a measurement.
{"formula": "SrAu2S2", "space_group": "I4_1/amd", "property": "self-trapping of a carrier as a small polaron", "of": {"carrier": "hole"}, "method": {"name": "r²SCAN+rVV10 supercell at one k-point, searched from several distortions in PBEsol, with the carrier's self-interaction avoided by taking its energy from an orbital of the distorted, neutral cell and its forces from a run with a twentieth of it", "program": "VASP 6.6.1, with our DFT code for the permittivities", "known_error": "In 34 cases in oxides and halides, of which only three were free holes, it agreed with measurement on whether a carrier traps itself."}, "notes": ["A starting distortion around a single atom was calculated for Au and S, and for no other element.", "The values leave out spin–orbit coupling.", "The remaining notes are on the crystal's structure and ground state.", "The gap in r²SCAN+rVV10 is typically 20 to 30% too narrow, by our tests.", "With spin–orbit coupling a gap in r²SCAN+rVV10 is usually too narrow, so it needn't be nearer the real one than the gap without."], "structure": {"origin_choice": 2, "cell": {"a": 6.139, "c": 12.59}, "sites": [["Sr", "4a", 0, 0.75, 0.125], ["Au", "8d", 0, 0, 0.5], ["S", "8e", 0, 0.25, 0.1123]], "relaxed_in": "r²SCAN+rVV10", "starting_structure": "a calculated one, made by putting other elements into a structure from the Materials Project or the Crystallography Open Database and relaxing it with the learned potential PET-OMat"}, "values": {"trapping_energy_eV": 0.0}, "ground_state": {"method": "r²SCAN+rVV10", "program": "our DFT code", "energy_above_hull_meV_per_atom": 6, "magnetic_order": "none"}, "notes_on_the_results": {"notes": ["The supercell has 50 atoms, and its images lie 11.6 Å apart. In that cell, at one mean-value k-point, away from Γ, VASP relaxed three starting distortions with PBEsol, in which none bound the hole, and then the likeliest of them with r²SCAN+rVV10. In r²SCAN+rVV10, at that k-point, the undistorted cell's highest filled orbital is 78% on Au and 22% on S, counting only what lies within spheres about the atoms.", "No self-trapped hole was found. From the likeliest starting structure it spread too far to count as localised in both functionals, even when the forces that it exerts on the atoms were artificially increased. So the trapping energy is given as 0. A large polaron, wider than the cell, isn't ruled out."]}, "run_times": {"this_property": ["Our DFT code, r²SCAN single point, 2 runs (10 atoms): 11 s (36 k-points) and 11 s (144 k-points) on 4 vCPUs (AMD EPYC).", "Our DFT code, r²SCAN single point with band energies, 2 runs (10 atoms, 36 k-points): 9 s (bands at 19 k-points) and 16 s (bands at 49 k-points) on 4 vCPUs (AMD EPYC).", "Our DFT code, r²SCAN DFPT Γ-point phonons, permittivity and Born charges with their ground state (10 atoms, 75 k-points, further k-points of its own for the field's response): 44 s on 16 vCPUs (AMD EPYC)."]}}